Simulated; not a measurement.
{"formula": "HfTiMnCo", "space_group": "F-43m", "property": "magnetic moments under pressure", "method": {"name": "r²SCAN, from cells of slightly less and more volume with the shape and atoms relaxed, at 0 K", "program": "dft", "known_error": "In our tests of r²SCAN on three strongly magnetic metals, the net moment's fall with pressure was within 12% of the measured one in two of them, but three times too small in YFe₂, and in 29 crystals whose d ln m/d ln V was 1 or more, another meta-GGA found no magnetic order in half, and typically differed by a factor of two in the rest."}, "notes": ["The values leave out spin–orbit coupling.", "The remaining notes are on the crystal's structure and ground state.", "r²SCAN puts the magnetic metals Cr, Fe and Co too low in energy beside many of their compounds, so one that has been made can seem unstable, most of all where that element is among its competing phases.", "r²SCAN can give a metal moments that are too large, or that the real one lacks, and can choose the wrong order."], "values": {"log_moment_slope_with_log_volume": 3.28, "hydrostatic_bulk_modulus_GPa": 169}, "structure": {"cell": {"a": 6.112}, "sites": [["Hf", "4a", 0, 0, 0], ["Ti", "4b", 0.5, 0.5, 0.5], ["Mn", "4c", 0.25, 0.25, 0.25], ["Co", "4d", 0.75, 0.75, 0.75]], "relaxed_in": "r²SCAN", "starting_structure": "a calculated one from the Alexandria database"}, "ground_state": {"method": "r²SCAN", "program": "dft", "energy_above_hull_meV_per_atom": 85, "magnetic_order": "antiferromagnetic"}, "notes_on_the_results": {"notes": ["With 2% less and more volume (steps of 0.02 in ln V), and the shape and atoms relaxed, in the same magnetic order, the pressure changes by +3.54 and −3.24 GPa, which is a bulk modulus of 169 GPa.", "The integral of the spin density's size, which is 0.45 μB per atom, changes by −6.32% when squeezed and by +6.78% when stretched, so d ln m/d ln V is 3.28."]}, "run_times": {"this_property": ["r²SCAN relaxation in a fixed cell, 5 runs (8 atoms, 768 k-points, spin-polarised, 1 step): 32 to 41 s each on 16 vCPUs (Intel Xeon), summing to 3.0 min."]}}